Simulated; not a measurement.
{"material": "amorphous Hf₅₈Y₂₀Nb₁₆Zr₆ oxide", "nominal_atomic_percent": {"Hf": 19.46, "Nb": 5.37, "O": 66.44, "Y": 6.71, "Zr": 2.01}, "how_its_cells_were_made": "The learned potential PET-MAD-S 1.6 cooled 6 melts of about 99 atoms (starting temperature 3800 to 4500 K) at 84 to 99 K/ps, with its pressure corrected to DFT's, to 45% of their starting temperature, and then to 300 K in a few ps. VASP, in r²SCAN+rVV10 without spin, then relaxed each glass's atoms and volume at 0 K. Springs kept the hot anions from pairing. So fast a quench leaves more disorder than a real glass has, and the composition may really crystallise or unmix.", "cell": "Number 1 of 6. One cell's values scatter about the glass's.", "atoms_in_the_cell": {"Hf": 19, "Nb": 5, "O": 65, "Y": 7, "Zr": 2}, "structure": {"method": "A learned potential's quench, last relaxed in r²SCAN+rVV10 by our DFT code.", "cubic_cell_side_angstrom": 10.764, "positions_angstrom": {"Hf": [[9.22, 1.64, 4.32], [0.35, 4.97, 3.84], [8.17, 8.72, 8.85], [8.83, 6.92, 6.1], [0.55, 1.79, 0.79], [3.57, 0.66, 0.86], [4.78, 5.99, 9.71], [2.44, 7.32, 5.86], [6.74, 10.23, 3.54], [0.42, 7.3, 8.83], [8.11, 5.04, 8.85], [10.39, 5.66, 0.68], [3.47, 8.81, 8.61], [7.75, 1.54, 7.32], [2.97, 4.42, 1.8], [7.03, 4.58, 5.09], [5.83, 2.62, 2.93], [9.84, 9.99, 6.22], [5.61, 7.65, 6.17]], "Nb": [[1.53, 0.37, 8.87], [9.65, 8.8, 1.27], [10.14, 3.76, 6.66], [1.32, 9.47, 4.07], [8.53, 3.22, 1.53]], "O": [[3.65, 4.13, 8.1], [1.16, 5.87, 2.12], [9.9, 8.27, 7.55], [3.63, 7.66, 10.41], [2.16, 6.99, 7.85], [5.44, 0.95, 3.97], [5.98, 6.83, 0.31], [3.28, 2.04, 10.03], [5.76, 1.65, 6.97], [7.86, 2.81, 5.4], [7.23, 5.3, 6.95], [0.38, 7.56, 0.16], [1.54, 9.07, 9.06], [6.11, 8.57, 2.45], [3.49, 9.52, 1.63], [9.28, 1.86, 0.38], [9.0, 7.09, 1.59], [10.73, 3.17, 4.84], [8.83, 6.86, 9.5], [1.49, 0.12, 0.06], [1.06, 3.68, 7.33], [4.06, 6.0, 2.22], [9.71, 4.6, 2.35], [3.3, 4.91, 10.58], [7.75, 1.65, 2.86], [0.5, 9.15, 2.28], [0.25, 0.03, 7.69], [4.23, 10.16, 9.97], [9.51, 8.33, 4.96], [1.1, 8.95, 5.86], [7.07, 1.62, 9.19], [3.08, 0.12, 7.84], [8.41, 9.91, 2.09], [1.29, 5.73, 5.44], [9.31, 5.17, 5.06], [6.2, 4.58, 9.35], [8.8, 3.3, 8.03], [2.29, 7.85, 3.83], [5.62, 0.27, 1.34], [5.01, 7.34, 8.23], [2.14, 3.96, 3.65], [7.19, 4.33, 2.96], [1.2, 3.7, 0.71], [0.04, 0.21, 4.51], [2.74, 10.58, 4.23], [5.88, 9.35, 5.12], [0.74, 2.12, 9.43], [0.61, 5.38, 9.63], [6.79, 2.83, 0.94], [9.4, 9.6, 10.34], [4.17, 6.29, 5.65], [9.83, 5.6, 7.48], [6.92, 6.66, 4.73], [8.22, 10.74, 4.93], [5.23, 3.83, 4.57], [6.77, 9.37, 10.09], [8.3, 10.39, 7.64], [10.29, 2.1, 2.59], [3.84, 8.8, 6.53], [8.83, 4.45, 10.75], [9.68, 1.62, 6.42], [7.37, 7.9, 7.16], [4.2, 2.82, 1.85], [3.07, 2.09, 5.67], [2.09, 1.39, 2.06]], "Y": [[5.11, 2.57, 8.9], [1.68, 1.83, 4.11], [7.52, 0.55, 0.23], [4.33, 0.31, 5.86], [3.31, 4.17, 5.87], [2.3, 7.73, 1.48], [6.28, 6.41, 2.45]], "Zr": [[5.23, 8.87, 0.59], [1.97, 3.81, 9.34]]}}, "density": {"method": "The volume that VASP's r²SCAN+rVV10 gave after the learned potential's quench.", "known_error": "It was 4% from the measured density (root mean square) in 45 oxide glasses and dense films.", "g_per_cm3": 7.59}, "thermal_conductivity": {"method": "Calculated by the harmonic theory of Allen and Feldman, in r²SCAN+rVV10 without spin, by our plane-wave PAW DFT code. That relaxed the cell's atoms again at its volume, to 0.003 eV/Å, and found its force constants by perturbation theory, at 500 eV and Γ. They were interpolated to 4×4×4 wavevectors, with the long-ranged forces of the Born charges. A mode's diffusivity sums its couplings to the others by the heat flux, and we gave that sum's delta function a Gaussian's standard deviation of 1.1 meV, which is four spacings of the lower half of the modes. The modes have Bose–Einstein statistics, and the structure is frozen at every temperature. Anharmonicity, the long free paths of sound waves, any electrons' heat and a film's interfaces are left out.", "known_error": "It usually reads low, and it failed its check on films. For about 55 bulk oxide glasses at room temperature, it gave a median 0.8 of the measured value, and 0.65 to 1.1 for eight in ten. About a quarter of those were measured as diffusivities, which we multiplied by our own heat capacities. For 19 oxide and nitride films the median was 0.8 too, but that range was 0.5 to 1.6, and it predicted the changes between one laboratory's films no better than assuming none. In–Zn and In–Ga–Zn oxides read 0.45 to 0.75, and no oxide of Hf or Zr could be checked. Other temperatures are nearly unchecked, and the cold values can be much lower still, as Si₃N₄'s was at 100 K.", "at_300_k_w_per_m_k": 0.833, "along_x_y_and_z_at_300_k_w_per_m_k": [0.795, 0.876, 0.83], "by_temperature_w_per_m_k": {"100 K": 0.419, "150 K": 0.576, "200 K": 0.692, "250 K": 0.774, "300 K": 0.833, "400 K": 0.907, "500 K": 0.948, "600 K": 0.973}}, "dielectric_response": {"method": "Perturbation theory in r²SCAN+rVV10 by our DFT code, on a shifted 2×2×2 mesh, with the ions' part from the harmonic modes at Γ. One soft mode can dominate that part in a cell.", "known_error": "These weren't themselves checked against measurements. In 356 oxide cells both constants were a median 2% above those of a method in VASP, whose static constant erred by about 25% against measured oxides. That one was 1.6 to 1.8 times too high for five of nine films with much La or Zr, and only 0.4 to 0.6 of the four highest measured constants, those of Nb₂O₅, SrTa₂O₆, LaLuO₃ and a bismuth borate.", "electronic_dielectric_constant": 4.39, "static_dielectric_constant": 21.6, "mean_born_charges_e": {"Hf": 4.97, "Nb": 5.5, "O": -2.46, "Y": 4.0, "Zr": 4.99}}, "run_times": ["r²SCAN+rVV10 relaxation, perturbation theory with a field and Allen–Feldman sums in our DFT code (98 atoms): 687 s on 16 vCPUs (AMD EPYC)."]}